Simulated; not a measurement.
{"formula": "CaScCu2Si2", "space_group": "P-3m1", "property": "electric field gradients and quadrupole couplings", "method": {"name": "r²SCAN", "program": "dft", "known_error": "In our tests on 74 crystals, 83 quadrupole couplings of various elements lay typically 10% from the measured ones, and within 25% four times in five, though small ones can be far off."}, "notes": ["The gradients are for atoms at rest. Vzz is the tensor's principal value of largest size. A coupling is the size of eQVzz/h, for the isotope's tabulated quadrupole moment Q (Stone, IAEA, INDC(NDS)-0833, 2021)."], "caution": "Some of these results are doubtful; see the notes after them.", "structure": {"cell": {"a": 4.146, "c": 7.088}, "sites": [["Ca", "1a", 0, 0, 0], ["Sc", "1b", 0, 0, 0.5], ["Cu", "2d", "1/3", "2/3", 0.3047], ["Si", "2d", "1/3", "2/3", 0.7095]], "relaxed_in": "r²SCAN", "starting_structure": "a calculated one from the Alexandria database"}, "values": {"sites": {"Ca": {"Vzz_1e21_V_per_m2": -1.25, "asymmetry": 0.0, "isotope": "43Ca", "quadrupole_coupling_size_MHz": 1.24, "highest_NQR_line_MHz": 0.265}, "Sc": {"Vzz_1e21_V_per_m2": 1.27, "asymmetry": 0.0, "isotope": "45Sc", "quadrupole_coupling_size_MHz": 6.77, "highest_NQR_line_MHz": 1.45}, "Cu": {"Vzz_1e21_V_per_m2": 4.67, "asymmetry": 0.0, "Vzz_axis": "along c", "isotope": "63Cu", "quadrupole_coupling_size_MHz": 24.9, "highest_NQR_line_MHz": 12.4}, "Si": {"Vzz_1e21_V_per_m2": 3.24, "asymmetry": 0.0}}}, "ground_state": {"method": "r²SCAN", "program": "dft", "energy_above_hull_meV_per_atom": 0, "magnetic_order": "none"}, "notes_on_the_results": {"notes": ["By Löwdin's projections, Cu's d orbitals hold 9.69 electrons, and dxy + dx²−y² − (dxz + dyz)/2 − dz² is −0.05, with z along the axis of Vzz. These counts move charge from anions to cations, so they compare only between sites with like neighbours, and to about 0.03 electron. A positive imbalance makes Vzz more positive, but uneven p orbitals, which aren't counted, often outweigh it.", "At Ca, Sc and Si, a coarser mesh of k-points may change the gradient by up to a quarter, or by 0.04 × 10²¹ V/m² where it is small."]}, "run_times": {"this_property": ["r²SCAN single point with electric field gradients (6 atoms, 4,500 k-points): 12 s on 16 vCPUs (AMD EPYC).", "r²SCAN single point with electric field gradients (6 atoms, 2,025 k-points): 21 s on 4 vCPUs (AMD EPYC).", "r²SCAN single point (6 atoms, 972 k-points): 18 s on 4 vCPUs (AMD EPYC).", "Together these used 5.8 vCPU-minutes."]}}